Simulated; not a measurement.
{"formula": "YMgPt2Al2", "space_group": "P-3m1", "property": "relaxed structure and formation energy", "method": {"name": "r²SCAN", "program": "our DFT code", "known_error": "On alloys and other crystals with few anions or none in our tests, it missed measured formation enthalpies by 0.05 eV per atom and volumes by 1.5% on average. Its competing phases and elements may have used any of our builds. Put on one zero, their energies agreed within 0.13 meV per atom in nine of ten, but about one magnetic run in fifty ended in another state."}, "notes": ["A learned potential took the relaxation's first steps, and DFT finished it. No distortion of lower symmetry was looked for, except any that an order of spins or orbitals brings, so the crystal may be unstable against one.", "The values with spin–orbit coupling rest on a further run, with no atom moved. All the others leave it out. In our tests on six compounds, our DFT code and VASP differed by 0.01 eV per atom on average in the coupling's effect on the formation energy.", "The hull is built from a list of measured and predicted phases of these elements, in the same method. Most of those were relaxed by a learned potential and then loosely by DFT, which in a few left the potential's cell as it was.", "In our tests the cohesive energies of 22 transition metals missed by 0.4 eV per atom on average, and a compound carries its elements' errors in proportion.", "The states at the Fermi level are averaged over about 0.1 eV.", "The formation energy is relative to hcp Y (ferromagnetic in r²SCAN, unlike the real metal; the moments lower that metal by about 40 meV per Y atom), hcp Mg, fcc Pt and fcc Al.", "Our list of phases has no other structure of this formula, so none was compared."], "structure": {"cell": {"a": 4.378, "c": 6.598}, "sites": [["Y", "1a", 0, 0, 0], ["Mg", "1b", 0, 0, 0.5], ["Pt", "2d", "1/3", "2/3", 0.2828], ["Al", "2d", "1/3", "2/3", 0.6913]], "relaxed_in": "r²SCAN", "before_relaxation": {"source": "a calculated one from the Alexandria database", "space_group": "P-3m1", "cell": {"a": 4.413, "c": 6.561}, "sites": [["Y", "1a", 0, 0, 0], ["Mg", "1b", 0, 0, 0.5], ["Pt", "2d", "1/3", "2/3", 0.2799], ["Al", "2d", "1/3", "2/3", 0.695]]}}, "values": {"formation_energy_eV_per_atom": -1.048, "energy_above_hull_meV_per_atom": 32, "cohesive_energy_eV_per_atom": 5.11, "band_gap_eV": 0.0, "states_at_fermi_level_per_eV_per_atom": 0.46, "unenhanced_sommerfeld_coefficient_mJ_per_K2_per_mol_of_atoms": 1.07, "density_g_per_cm3": 8.45, "volume_Å3_per_atom": 18.25, "magnetic_order": "none", "formation_energy_with_spin_orbit_eV_per_atom": -1.035, "band_gap_with_spin_orbit_eV": 0.0, "states_at_fermi_level_with_spin_orbit_per_eV_per_atom": 0.47, "dimensions_of_bonding": 3, "is_polar": false, "nearest_neighbours_Å": {"Pt–Al": 2.53, "Mg–Al": 2.83, "Y–Pt": 3.14}, "neighbours": {"Y": "6 Pt at 3.14 Å, 6 Al at 3.25 Å and 2 Mg at 3.30 Å", "Mg": "6 Al at 2.83 Å, 6 Pt at 2.91 Å and 2 Y at 3.30 Å", "Pt": "4 Al (3 at 2.53 and 1 at 2.70 Å), 3 Mg at 2.91 Å and 3 Y at 3.14 Å", "Al": "4 Pt (3 at 2.53 and 1 at 2.70 Å), 3 Mg at 2.83 Å and 3 Y at 3.25 Å"}, "shortest_distances_of_other_pairs_Å": {"Al–Al": 3.57, "Pt–Pt": 3.82}, "lowest_mixture_of_other_formulas": [{"formula": "MgPtAl", "space_group": "Pnma", "share_of_atoms": 0.5, "formation_energy_eV_per_atom": -0.919, "structure_is_by_analogy": true}, {"formula": "YPtAl", "space_group": "Pnma", "share_of_atoms": 0.5, "formation_energy_eV_per_atom": -1.241, "structure_is_from": "the Materials Project"}], "energy_above_that_mixture_meV_per_atom": 32}, "notes_on_the_results": {"notes": ["No lower state came from starting with parallel spins."]}, "run_times": {"relaxation_and_ground_state": ["The learned potential PET-MAD, first guess at the structure, which DFT may not use (6 atoms): 13 s on 4 vCPUs (Intel Xeon).", "Our DFT code, r²SCAN single point, 5 runs (6 atoms): from 5 s (108 k-points, spin-polarised) to 12 s (384 k-points, spin-polarised, light settings) on 4 vCPUs (AMD EPYC), summing to 42 s.", "Our DFT code, r²SCAN relaxation (6 atoms, 450 k-points, 5 steps): 15 s on 4 vCPUs (AMD EPYC).", "Our DFT code, r²SCAN single point with band energies (6 atoms, 450 k-points, bands at 254 k-points): 16 s on 4 vCPUs (AMD EPYC).", "Our DFT code, r²SCAN single point with density of states (6 atoms, 240 k-points, 1,920-point k-mesh for the density of states): 9 s on 4 vCPUs (AMD EPYC).", "Our DFT code, r²SCAN+SOC single point with density of states (6 atoms, 240 k-points, 1,920-point k-mesh for the density of states): 13 s on 16 vCPUs (AMD EPYC).", "Together these used 9.8 vCPU-minutes."]}}